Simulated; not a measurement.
{"what": "the Si 2p and O 1s XPS lines at a defect", "defect": "a dangling bond on Si, backed by two Si and one O", "place": "0.4 Å into the Si from interface 4, the lower (001) face of Si under SiO₂", "stack": "HfO₂/nitrided SiO₂ on Si(001)", "series": ["XPS lines: the dangling bonds of one stack, in a stack of HfO₂/nitrided SiO₂ on Si(001)"], "model": "The clean cell has 291 atoms and is 10.9 × 10.9 Å in the plane. It repeats 16 Å of Si, 6 Å of amorphous SiO₂, 11 Å of amorphous HfO₂ and 6 Å of amorphous SiO₂, with no vacuum. The cell is a periodic stack of 16 Å of Si(001), at its own r²SCAN lattice in the plane, and 11 Å of amorphous HfO₂, of about 9.5 g/cm³, with 6 Å of amorphous SiO₂ between them on each side. Each SiO₂ layer was melted with four N atoms (3.4×10¹⁴ cm⁻²) among its 14 Si, and all ended within about 2 Å of the HfO₂, bonded to both Si and Hf. The band edges are taken as the pure oxides'. The channel's two faces have 24 Si–O and 4 Si–H bonds, and 2 Si–Si between their own atoms. The film has just enough oxygen to close every shell. The learned potentials NEP89 and PET-MAD melted the film and cooled it over about 160 ps, with restraints that kept the faces' chosen bonds, the layers and a small dipole, and kept it from crystallising. It was chosen from several such quenches for a clean gap and a weak field in the channel, in r²SCAN. r²SCAN made and undid 72 defects in it, to let it settle, and relaxed its atoms and its period. A real interface has many local structures, and this is only one model.", "method": "XPS binding energies by ΔSCF in VASP 6.6.1, with plane waves to 420 eV and PAW potentials, in the screened hybrid HSE06, the meta-GGA r²SCAN and the GGA PBEsol, each self-consistent. A binding energy is the total energy with one core electron taken from one atom, less the ground state's, with the atoms held. The valence electrons relax about the hole. The hole is spherical and has no spin, and the other core electrons are frozen, so there are no multiplets, spin–orbit splittings, satellites or widths. The structures were relaxed beforehand in our DFT code's HSE06. The runs have the one k-point (¼, ¼, ¼). The electron leaves the cell, and the hole's periodic images are removed by this study's own solution of Komsa and Pasquarello's model, with the layers' calculated optical permittivities. That leaves a lone hole at its nearest interface, with the thick layer on each side going on for ever, and with any layer of under 8.5 Å between them as it is. No layer has free carriers. The defect has the lowest form that a search found near its site, from starts that were built by rule or proposed by learned potentials. It's named as it was built, and its bonds show what it became. Only a few of the added and near atoms have a hole. Most near ones were picked for a bond to an added atom or for the largest change of their potential in our DFT code, so they aren't typical. Each charge has the spin that a search for lower electronic states found in our DFT code, and keeps it with the hole. Of the charges that stayed at the defect, those given are up to three that HSE06 has lowest as the Fermi level crosses the gap of Si, with the one at its top, and the neutral one of a bare O vacancy. None under −4 was tried, and those over +4 only for some impurities and added protons. The defect's own images are removed by that model too, with static permittivities, and its cell is lined up with the clean stack at the far atoms. The PAW files are H, Hf_sv_GW, N, O and Si_GW. VASP's warning from BRMIX comes once, as a charged cell's run starts from neutral atoms' densities, and is harmless there. Where mixing didn't settle, a run went on by direct minimisation, and any error from FEXCP is that first try's.", "known_errors": "Against measurements, this study's HSE06 values (r²SCAN's at metals) were off on average by 0.32 eV (28.4%) in 55 shifts of atoms at interfaces or defects (with the right sign in 50 of the 51 of 0.3 eV or more), 0.33 eV (12.1%) in 16 shifts between layers (with the right sign in 16 of the 16 of 0.3 eV or more) and 0.42 eV (42% of a typical shift of 1 eV) in 38 lines counted from another element's or from a metal's Fermi level. Our marks are 25% with nine right signs in ten for each of the first two groups, and 0.5 eV for the third. By those, the first misses. Without GeO₂'s values, whose miss led us to change Ge's PAW file, the first group was 0.29 eV (26.6%) off, and the first misses. 49 more measured values have no calculated one. A measured peak's assignment to a bonding is itself often inferred, and some were measured on another shell, as Ga's and Ge's 3d. Of the shifts in the first two groups, Si's 36 were 0.20 eV (10.8%) off; O's 12 were 0.50 eV (32.1%) off. As a test of the frozen core, HSE06's shifts between gas molecules were set against all-electron ΔSCF in PySCF: Si 2p was, on average over 5 shifts, 0.26 eV (12%) too large; O 1s was, on average over 15 shifts, 0.02 eV (1%) off. In r²SCAN, a cell of twice the area moved six shifts in three clean stacks by up to 0.04 eV (4% of a shift of 1 eV), and a 4 × 4 mesh of k-points by up to 0.01. A shift between two layers includes this model's interface dipole. Its error can only be judged from the band offsets, which have the functional's own error too. Over this study's defects the size checks average 0.02, 0.03 and 0.07 eV at charges 0, ±1 and ±2 (about 9, 3 and 6% of the initial-state changes), though far-reaching forms have none. At ±3 and ±4, where few have one, the correction for the defect's images averages 0.4 eV (25%). No higher charge has one, so those are the least sure. ", "notes": ["An unpaired electron splits the lines of the atoms that it lies on, and the values are of the mean.", "A hole and its periodic images can pull an empty level under the filled ones, and the lowest state then has electrons in that level, which sudden photoemission need not put there. Where that happened or was likely, or the run didn't settle, the value is instead that of the state which direct minimisation reaches from the ground state's orbitals, with no empty bands, of which VASP warns. That is so in PBEsol for O140 in the clean stack, O263 in the clean stack and O231 in the clean stack.", "No value is given where it wasn't run, as r²SCAN's hole had drawn electrons into an empty level. That is so in HSE06 for Si6 in charge +1 and Si6 in charge 0.", "No value is given where the hole pulls an empty level under the filled ones, and draws electrons into it, which sudden photoemission need not do. That is so in r²SCAN and PBEsol for Si6 in charge +1, O109 in charge +1 and Si6 in charge 0, and in PBEsol for O109 in charge 0.", "No value is given where a run didn't converge or gave no result. That is so in HSE06 for O109 in charge +1."], "conventions": "A shift is positive where the binding energy is higher, and counts from a layer's mean line in the clean stack: Si 2p from that of the Si and O 1s from that of the amorphous SiO₂ between interfaces 1 and 2. A mean line is that of the layer's regular inner atoms, with their mean initial state and the mean screening of up to three of them. A shift's initial-state part is that of the core's Kohn–Sham level in the ground state, and its final-state part is the rest, which comes from how the hole is screened. Each binding energy is calculated as a difference from the same line in a gas, and put on an absolute scale by the measured Si 2p at 107.3 eV in SiH₄ (as given in Ozaki, arXiv:1607.05544, 2016) and O 1s at 539.9 eV in H₂O (as given in Huang, J. Chem. Theory Comput., 20, 7990, 2024). A shift uses no measured value. The valence edge of Si is its bulk's, at the layer's middle in the clean stack, in each functional's own bands, and a crystal's includes spin–orbit coupling. Its distance from this cell's last filled level is our DFT code's, with r²SCAN's for PBEsol. A measurement from the Fermi level is higher by that level's height over the edge. An IAO charge is an atom's charge in our DFT code's intrinsic atomic orbitals, in HSE06, without the hole. Atoms keep their numbers in the clean stack. A depth counts from the plane that divides two layers, which an interface's own atoms can lie on either side of. Interface 1 is the upper (001) face of Si under SiO₂. Interface 2 is the first interface of SiO₂ with HfO₂. Interface 3 is the second interface of SiO₂ with HfO₂. Interface 4 is the lower (001) face of Si under SiO₂. Added atoms follow the last. A change is an atom's binding energy with the defect, less its own in the clean stack. Places in Å count from the defect's centre, with z across the layers. A size check is what a cell of twice the area, relaxed again, would add to a line's initial-state part, going by the potential at that atom in our DFT code's HSE06. The values don't include it.", "mean_lines_of_the_clean_stack": [{"line": "Si 2p", "layer": "Si", "inner_atoms": 61, "of_which_a_hole_counts_in_the_mean": 1, "shift_eV": "the zero", "Si 2p binding energy from the valence edge of Si, eV": {"HSE06": 99.12, "r²SCAN": 99.26, "PBEsol": 99.57}, "standard_deviation_of_their_initial_state_shifts_in_PBEsol_eV": 0.08, "slope_of_the_layer's_initial_state_shifts_along_z_in_PBEsol_eV_per_nm": -0.06, "part of the line that is screening by the other layers, in the continuum model, eV": 0.03}, {"line": "Si 2p", "layer": "amorphous SiO₂ between interfaces 1 and 2", "inner_atoms": 7, "of_which_a_hole_counts_in_the_mean": 3, "shift_eV": {"HSE06": 3.66, "r²SCAN": 3.75, "PBEsol": 3.36}, "Si 2p binding energy from the valence edge of Si, eV": {"HSE06": 102.78, "r²SCAN": 103.01, "PBEsol": 102.93}, "standard_deviation_of_their_initial_state_shifts_in_PBEsol_eV": 0.27, "slope_of_the_layer's_initial_state_shifts_along_z_in_PBEsol_eV_per_nm": -0.08, "part of the line that is screening by the other layers, in the continuum model, eV": -0.56}, {"line": "O 1s", "layer": "amorphous SiO₂ between interfaces 1 and 2", "inner_atoms": 15, "of_which_a_hole_counts_in_the_mean": 3, "shift_eV": "the zero", "O 1s binding energy from the valence edge of Si, eV": {"HSE06": 531.75, "r²SCAN": 532.05, "PBEsol": 532.21}, "standard_deviation_of_their_initial_state_shifts_in_PBEsol_eV": 0.22, "slope_of_the_layer's_initial_state_shifts_along_z_in_PBEsol_eV_per_nm": -0.08, "part of the line that is screening by the other layers, in the continuum model, eV": -0.54}, {"line": "O 1s", "layer": "amorphous HfO₂", "inner_atoms": 31, "of_which_a_hole_counts_in_the_mean": 3, "shift_eV": {"HSE06": -1.16, "r²SCAN": -1.21, "PBEsol": -1.13}, "O 1s binding energy from the valence edge of Si, eV": {"HSE06": 530.59, "r²SCAN": 530.84, "PBEsol": 531.08}, "standard_deviation_of_their_initial_state_shifts_in_PBEsol_eV": 0.3, "slope_of_the_layer's_initial_state_shifts_along_z_in_PBEsol_eV_per_nm": 0.18, "part of the line that is screening by the other layers, in the continuum model, eV": 0.01}, {"line": "Si 2p", "layer": "amorphous SiO₂ between interfaces 3 and 4", "inner_atoms": 9, "of_which_a_hole_counts_in_the_mean": 3, "shift_eV": {"HSE06": 3.77, "r²SCAN": 3.86, "PBEsol": 3.47}, "Si 2p binding energy from the valence edge of Si, eV": {"HSE06": 102.89, "r²SCAN": 103.12, "PBEsol": 103.05}, "standard_deviation_of_their_initial_state_shifts_in_PBEsol_eV": 0.35, "slope_of_the_layer's_initial_state_shifts_along_z_in_PBEsol_eV_per_nm": 0.25, "part of the line that is screening by the other layers, in the continuum model, eV": -0.54}, {"line": "O 1s", "layer": "amorphous SiO₂ between interfaces 3 and 4", "inner_atoms": 15, "of_which_a_hole_counts_in_the_mean": 3, "shift_eV": {"HSE06": 0.31, "r²SCAN": 0.31, "PBEsol": 0.29}, "O 1s binding energy from the valence edge of Si, eV": {"HSE06": 532.06, "r²SCAN": 532.36, "PBEsol": 532.5}, "standard_deviation_of_their_initial_state_shifts_in_PBEsol_eV": 0.26, "slope_of_the_layer's_initial_state_shifts_along_z_in_PBEsol_eV_per_nm": 0.25, "part of the line that is screening by the other layers, in the continuum model, eV": -0.55}], "the_same_atoms_in_the_clean_stack": [{"atom": "Si6", "place": "0.4 Å into the Si from interface 4", "bonds_angstrom": {"H116": 1.485, "O109": 1.654, "Si16": 2.359, "Si9": 2.36}, "iao_charge": 0.69, "Si 2p shift, eV": {"HSE06": 1.22, "r²SCAN": 1.27, "PBEsol": 1.1}, "parts_of_PBEsol's_shift_eV": {"initial_state": 0.5, "final_state": 0.6}}, {"atom": "O109", "place": "0.1 Å into the Si from interface 4", "bonds_angstrom": {"Si3": 1.649, "Si6": 1.654}, "bond_angles_degrees": [139], "iao_charge": -0.88, "O 1s shift, eV": {"HSE06": -0.9, "r²SCAN": -0.88, "PBEsol": -0.86}, "parts_of_PBEsol's_shift_eV": {"initial_state": 0.1, "final_state": -0.96}}], "with_the_defect": [{"charge": "+1", "net_spin_moment_mu_B": 0, "Fermi levels at which our DFT code's HSE06 has it lowest of the charges that stayed at the defect, in eV over the valence edge of Si where that layer comes nearest, in a gap of 1.13 eV": [0.0, 0.24], "place": "0.9 Å into the Si from interface 4", "atoms_with_a_hole": [{"atom": "Si6", "which": "0.0 Å from the defect's centre", "place": "0.9 Å into the Si from interface 4", "bonds_angstrom": {"O109": 1.612, "Si9": 2.302, "Si16": 2.306}, "bond_angles_degrees": [115, 117, 122], "iao_charge": 0.85, "size_check_eV": -0.03}, {"atom": "O109", "which": "1.6 Å from the defect's centre", "place": "0.2 Å into the Si from interface 4", "bonds_angstrom": {"Si6": 1.612, "Si3": 1.702}, "bond_angles_degrees": [129], "iao_charge": -0.84, "size_check_eV": -0.03}], "near_atoms_angstrom": {"Si6": [0.0, 0.0, 0.0], "O109": [1.03, 1.01, -0.71], "Si9": [0.93, -1.92, 0.86], "Si16": [-1.93, 0.92, 0.87], "Si3": [2.1, 2.14, -0.01], "Si17": [2.17, -0.54, 2.39], "Si24": [-0.57, 2.28, 2.3], "Si27": [0.8, 0.88, 3.64], "Si12": [3.58, 0.79, 1.14], "Si11": [0.71, 3.69, 0.93], "Si1": [2.54, -2.87, -0.61], "Si21": [-3.24, -0.57, 2.13], "Si7": [-3.05, 2.42, -0.55], "Si22": [-0.53, -3.24, 2.17], "O110": [-1.91, 3.49, -0.95], "O108": [3.61, -1.69, -0.94], "O111": [1.9, -3.25, -2.06]}, "PBEsol's initial-state changes of the near atoms' lines, with no hole, eV": {"Si6 2p": 1.41, "O109 1s": 1.0, "Si9 2p": 0.66, "Si16 2p": 0.66, "Si3 2p": 0.54, "Si17 2p": 0.49, "Si24 2p": 0.47, "Si27 2p": 0.33, "Si12 2p": 0.33, "Si11 2p": 0.33, "Si1 2p": 0.39, "Si21 2p": 0.31, "Si7 2p": 0.43, "Si22 2p": 0.32, "O110 1s": 0.34, "O108 1s": 0.34, "O111 1s": 0.23}}, {"charge": "0", "net_spin_moment_mu_B": 1, "hirshfeld_spins_in_dft's_HSE06": {"Si6": 0.59}, "Fermi levels at which our DFT code's HSE06 has it lowest of the charges that stayed at the defect, in eV over the valence edge of Si where that layer comes nearest, in a gap of 1.13 eV": [0.24, 1.09], "place": "0.4 Å into the Si from interface 4", "atoms_with_a_hole": [{"atom": "Si6", "which": "0.0 Å from the defect's centre", "place": "0.4 Å into the Si from interface 4", "bonds_angstrom": {"O109": 1.657, "Si16": 2.355, "Si9": 2.355}, "bond_angles_degrees": [109, 109, 111], "iao_charge": 0.53, "size_check_eV": 0.0}, {"atom": "O109", "which": "1.7 Å from the defect's centre", "place": "0.1 Å into the Si from interface 4", "bonds_angstrom": {"Si3": 1.655, "Si6": 1.657}, "bond_angles_degrees": [138], "iao_charge": -0.87, "O 1s shift, eV": {"HSE06": -0.97, "r²SCAN": -0.95}, "change_eV": {"HSE06": -0.07, "r²SCAN": -0.08}, "size_check_eV": 0.0}], "near_atoms_angstrom": {"Si6": [0.0, 0.0, 0.0], "O109": [1.16, 1.12, -0.37], "Si9": [1.0, -1.72, 1.26], "Si16": [-1.73, 0.98, 1.26], "Si3": [2.15, 2.19, 0.42], "Si24": [-0.49, 2.36, 2.74], "Si17": [2.26, -0.48, 2.82], "Si1": [2.61, -2.75, -0.13], "Si7": [-2.94, 2.49, -0.06], "Si21": [-3.1, -0.44, 2.54], "Si22": [-0.4, -3.11, 2.58], "O110": [-1.84, 3.6, -0.5], "O111": [2.01, -3.16, -1.61], "O108": [3.71, -1.61, -0.49], "Si12": [3.66, 0.88, 1.59], "Si11": [0.81, 3.77, 1.38], "O156": [2.4, 2.39, -2.54]}, "PBEsol's initial-state changes of the near atoms' lines, with no hole, eV": {"Si6 2p": 0.11, "O109 1s": 0.1, "Si9 2p": 0.06, "Si16 2p": 0.05, "Si3 2p": 0.03, "Si24 2p": 0.01, "Si17 2p": 0.01, "Si1 2p": 0.0, "Si7 2p": 0.0, "Si21 2p": 0.0, "Si22 2p": 0.0, "O110 1s": 0.0, "O111 1s": -0.01, "O108 1s": 0.0, "Si12 2p": 0.02, "Si11 2p": 0.01, "O156 1s": 0.01}}, {"charge": "−1", "net_spin_moment_mu_B": 0, "Fermi levels at which our DFT code's HSE06 has it lowest of the charges that stayed at the defect, in eV over the valence edge of Si where that layer comes nearest, in a gap of 1.13 eV": [1.09, 1.13], "place": "at interface 4", "atoms_with_a_hole": [{"atom": "Si6", "which": "0.0 Å from the defect's centre", "place": "at interface 4", "bonds_angstrom": {"O109": 1.712, "Si9": 2.449, "Si16": 2.45}, "bond_angles_degrees": [94, 100, 102], "iao_charge": 0.23, "Si 2p shift, eV": {"HSE06": -0.41, "r²SCAN": -0.35, "PBEsol": -0.28}, "parts_of_PBEsol's_shift_eV": {"initial_state": -0.59, "final_state": 0.31}, "change_eV": {"HSE06": -1.63, "r²SCAN": -1.61, "PBEsol": -1.37}, "parts_of_PBEsol's_change_eV": {"initial_state": -1.09, "final_state": -0.28}, "size_check_eV": 0.02}, {"atom": "O109", "which": "1.7 Å from the defect's centre", "place": "at interface 4", "bonds_angstrom": {"Si3": 1.622, "Si6": 1.712}, "bond_angles_degrees": [148], "iao_charge": -0.88, "O 1s shift, eV": {"HSE06": -2.0, "r²SCAN": -1.93, "PBEsol": -1.79}, "parts_of_PBEsol's_shift_eV": {"initial_state": -0.66, "final_state": -1.13}, "change_eV": {"HSE06": -1.1, "r²SCAN": -1.05, "PBEsol": -0.93}, "parts_of_PBEsol's_change_eV": {"initial_state": -0.76, "final_state": -0.17}, "size_check_eV": 0.02}], "near_atoms_angstrom": {"Si6": [0.0, 0.0, 0.0], "O109": [1.23, 1.19, -0.01], "Si9": [0.94, -1.57, 1.62], "Si16": [-1.59, 0.94, 1.61], "Si3": [2.16, 2.21, 0.84], "Si1": [2.59, -2.68, 0.35], "Si7": [-2.88, 2.49, 0.41], "O111": [2.05, -3.12, -1.16], "Si24": [-0.48, 2.36, 3.14], "O257": [-0.33, -3.16, -2.38], "Si17": [2.26, -0.46, 3.23], "O108": [3.74, -1.58, -0.04], "O110": [-1.83, 3.65, -0.05], "O156": [2.41, 2.51, -2.14], "O117": [-3.5, 1.92, -1.01], "Si234": [1.26, -3.03, -2.54], "O241": [1.53, -1.77, -3.53]}, "PBEsol's initial-state changes of the near atoms' lines, with no hole, eV": {"Si6 2p": -1.09, "O109 1s": -0.76, "Si9 2p": -0.53, "Si16 2p": -0.51, "Si3 2p": -0.45, "Si1 2p": -0.35, "Si7 2p": -0.37, "O111 1s": -0.24, "Si24 2p": -0.33, "O257 1s": -0.19, "Si17 2p": -0.34, "O108 1s": -0.3, "O110 1s": -0.31, "O156 1s": -0.15, "O117 1s": -0.31, "Si234 2p": -0.15, "O241 1s": -0.13}}], "agreement_of_the_functionals_on_the_changes": {"margin": 0.1, "all methods": {"on_each_atom's_sign": {"agree": 2, "disagree": 0, "too_close_to_tell": 1}, "on_each_pair's_order": {"agree": 3, "disagree": 0}}, "r²SCAN against HSE06": {"on_each_atom's_sign": {"agree": 2, "disagree": 0, "too_close_to_tell": 1}, "on_each_pair's_order": {"agree": 3, "disagree": 0}, "mean_difference": 0.02, "mean_absolute_difference_as_percent_of_the_mean_size": 2.9, "mean_absolute_difference_in_changes_between_atoms_as_percent_of_their_mean_size": 3.8}, "PBEsol against HSE06": {"on_each_atom's_sign": {"agree": 2, "disagree": 0}, "on_each_pair's_order": {"agree": 1, "disagree": 0}, "mean_difference": 0.215, "mean_absolute_difference_as_percent_of_the_mean_size": 15.8, "mean_absolute_difference_in_changes_between_atoms_as_percent_of_their_mean_size": 17.0}}, "median minutes for one hole on 32 CPUs, with each functional starting from the last one's orbitals": {"PBEsol": 8.5, "r²SCAN": 11.1, "HSE06": 57.8}, "run_times": ["single points of the ground state in VASP, in PBEsol, then r²SCAN, then HSE06, 4 runs (290 to 291 atoms): 4,070 to 11,092 s each on 32 vCPUs (AMD EPYC, Intel Xeon).", "single points with a core hole in VASP, in PBEsol, then r²SCAN, then HSE06, 22 runs (290 to 291 atoms): 2,937 to 16,836 s each on 32 vCPUs (AMD EPYC, Intel Xeon).", "single points with a core hole and no empty bands in VASP, from PBEsol's ground state, in PBEsol, 3 runs (291 atoms): 565 to 621 s each on 32 vCPUs (Intel Xeon).", "single points with a core hole in VASP, in PBEsol, then r²SCAN, 2 runs (290 atoms): 1,598 to 2,284 s each on 32 vCPUs (AMD EPYC)."]}